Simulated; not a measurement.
{"fragment": "Ta(NH2)", "formula": "TaH2N", "face": "ε-TaN(10-11)", "about": "Part of a network of reactions for the thermal atomic layer deposition of TaN on itself. The slab was cut from the crystal at rev-vdW-DF2's lattice (a = 5.210, c = 2.913 Å), and is 9.2 Å thick, with its lowest 58% of atoms held and N outermost. In rev-vdW-DF2 it had the lowest surface energy of 12 endings with the film's own formula, of 4 low-index faces that aren't polar, each in its smallest cell. In rev-vdW-DF2's tests of this slab with Cl, CO and an adatom, a finer k-mesh than the energies' moved an energy of adsorption by up to 0.02 eV (0.7%), a wider cell (where the site was the same) by 0.006 eV (0.3%), and more held layers by 0.03 eV (1.1%), where the percentages are of those energies' mean size. Vibrations are taken on a rigid slab, so by the reduced mass the stretch of a bond to one of its N, other than H's, can be a quarter or more too low. The film is taken to be this form of the crystal, though it may grow in another, or be amorphous.", "method": "Plane-wave PAW DFT. rev-vdW-DF2 made the structures and vibrations, from starts that learned potentials proposed, and r²SCAN+rVV10, optB88-vdW and RPBE are single points on those structures. optB88-vdW is close kin to rev-vdW-DF2, so their agreement shows little, and RPBE has no dispersion, so it binds large fragments too weakly. A star marks what is adsorbed. Each fragment is alone in its cell on a clean face, where a film that grows is crowded and rough. Energies are electronic, with no zero-point energy unless they say so. The slab is Ta48N48, with its lowest 56 atoms held, in a cell of 1.12 nm² by 25 Å, with a dipole correction. Its k-mesh is 2×2 shifted for structures and 3×3 shifted for energies, which are extrapolated from a Gaussian smearing of 0.2 eV. Each energy had a search for lower electronic states. rev-vdW-DF2's also tested for a magnet, and the other methods have spin only where it found one. Free molecules and solids were relaxed in rev-vdW-DF2 too, in cells and meshes of their own, and each method has one cutoff for them and the slab. Atoms count as bonded within 1.22 times the sum of their covalent radii plus 0.1 Å, and hollows of different stacking aren't told apart. Wavenumbers are with the slab held still, so by the reduced mass the stretch of a bond to one of its atoms is too low, by up to about half where that atom is much the lighter.", "search": "The learned potential PET-MAD relaxed 40 starts, which were made by docking it at random sites. It then tried 16 changes to the lowest. Another learned potential relaxed 96 more starts. DFT relaxed 4 of the proposed structures.", "known_errors": ["Against 9 binding energies of H, O and small molecules on Ru, Rh and Ir, derived from measurements, the mean absolute error was 0.33 eV (29% of the mean size) in rev-vdW-DF2, 0.49 (43%) in r²SCAN+rVV10, 0.33 (29%) in optB88-vdW and 0.29 (25%) in RPBE. In rev-vdW-DF2, all of them were too strong. RPBE's error is mostly that of NH₃ and two alkanes, which it binds too weakly or not at all. In rev-vdW-DF2, 7 differences between them of over 0.2 eV (0.61 on average) were 25% off, and 100% had the right sign. So rev-vdW-DF2 missed our pass mark (0.2 eV and 25%, with differences under 50% off and 85% right in sign). Trends between faces are barely tested. No measured case had a halogen, a precursor or a large ligand, or was on Mo or a compound.", "In all 26 whole reactions that were checked against tabulated enthalpies (of metal halides, carbonyls and RuO₄), all four methods put the way from the gaseous precursor to the film too far uphill, by a mean 1.6 to 1.9 eV a molecule (47% to 57% of the mean size). Their spread doesn't show this error, and how it's shared among the steps is unknown.", "A random 75 early fragments were searched again, about three times as hard and from another seed. In rev-vdW-DF2 that found a state over 0.1 eV lower (3% of a mean formation energy) in 6 of them, by at most 0.8 eV. The larger ones among them had had about 50 to 65 starts on PET-MAD, where later ones have 112."], "first_starts_that_became_something_else_on_PET-MAD": {"Ta* + NH2*": 1}, "formation_energy_eV": {"reaction": "Ta(solid) + NH3(g) → Ta(NH2)* + 0.5 H2(g)", "rev-vdW-DF2": -0.56, "r²SCAN+rVV10": -0.56, "optB88-vdW": -0.64, "RPBE": 0.01, "range": "0.65 eV, 147% of their mean size (0.08 eV without RPBE)", "signs": "too near zero to tell"}, "in_rev-vdW-DF2": {"bonded": "Ta to 2 N and 4 Ta; N to 1 Ta", "bonds_to_the_slab_Å": {"Ta1–N(s)": [1.98, 2.06], "Ta1–Ta(s)": [2.78, 2.82, 3.15, 3.15], "N2–Ta(s)": [2.42]}, "own_bonds_Å": {"Ta1–N2": 2.09, "N2–H3": 1.02, "N2–H4": 1.02}, "bader_charge_e": 0.68, "bader_charges_e": {"Ta1": 1.24, "N2": -1.31, "H3": 0.38, "H4": 0.37}, "work_function_eV": {"clean": 4.28, "with_it": 3.7}, "d_band_centre_of_the_bonded_atoms_when_clean_eV": 0.95, "largest_move_of_a_slab_atom_Å": 0.21, "wavenumbers_cm-1": "103 138 183 195 243 524 559 652 697 1480 3351 3434", "poses_and_their_eV_above_it_on_the_structures_mesh": [["Ta to 2 N and 4 Ta; N to 1 Ta", 0.0], ["Ta to 2 N and 4 Ta; N to 1 Ta", 0.03], ["Ta to 2 N and 4 Ta", 0.11], ["Ta to 1 N and 4 Ta; N to 1 Ta", 0.2]], "structure_Å": "Ta1 0.00 0.00 0.90; N2 0.28 1.96 1.59; H3 -0.46 2.55 1.97; H4 1.18 2.25 1.98; Ta(s) -1.72 0.09 -1.28; Ta(s) 0.27 2.68 -0.73; Ta(s) 0.28 -2.60 -0.86; N(s) 0.36 0.60 -0.94; Ta(s) 2.44 -0.05 -0.50; N(s) -1.20 -1.51 0.18"}, "run_times": ["a search for a fragment's poses with the learned potential PET-MAD (100 atoms): 219 s on 16 vCPUs (Intel Xeon).", "relaxations with a learned potential, and not DFT (100 atoms): 11 s on one shared H100.", "rev-vdW-DF2 relaxation of a slab, 5 runs (96 to 100 atoms): 72 to 684 s each on 16 vCPUs (AMD EPYC, Intel Xeon).", "rev-vdW-DF2 single point on a slab, with a search for lower electronic states, 3 runs (96 to 100 atoms): 51 to 1,028 s each on 16 vCPUs (AMD EPYC, Intel Xeon).", "r²SCAN+rVV10 single point on a slab, with a search for lower electronic states, 2 runs (96 to 100 atoms): 380 to 514 s each on 16 vCPUs (Intel Xeon).", "optB88-vdW single point on a slab, with a search for lower electronic states, 2 runs (96 to 100 atoms): 78 to 300 s each on 16 vCPUs (AMD EPYC, Intel Xeon).", "RPBE single point on a slab, with a search for lower electronic states, 2 runs (96 to 100 atoms): 153 to 194 s each on 16 vCPUs (Intel Xeon).", "rev-vdW-DF2 force constants of an adsorbate by finite differences in the DFT code (100 atoms): 813 s on 16 vCPUs (Intel Xeon)."]}